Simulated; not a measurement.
{"formula": "LiMnP2O7", "space_group": "C2", "property": "refractive index and optical absorption", "method": {"name": "r²SCAN+U by independent particles, moved to HSE06's gap, without excitons, local fields, phonons or spin–orbit coupling", "program": "dft", "known_error": "We have no test on magnets, and in our tests on 54 other crystals with direct gaps over 1.2 eV, it missed the refractive index measured below the gap by 3% on average."}, "notes": ["The onsets share the error of HSE06's gap. In our tests on 44 magnetic insulators of 3d metals, HSE06 missed the measured gap, mostly an edge of absorption, by 0.7 eV on average, and was usually too wide.", "The remaining notes are on the crystal's structure and ground state.", "In our tests on oxides, the gap in r²SCAN with a U missed measured ones by 0.5 eV on average, and was about as often too wide as too narrow.", "r²SCAN+U can choose the wrong magnetic order, or give one to a crystal that really has none."], "caution": "Some of these results are doubtful; see the notes after them.", "structure": {"cell": {"a": 6.713, "b": 8.026, "c": 4.542, "beta": 107.37}, "sites": [["Li", "2a", 0, 0, 0], ["Mn", "2a", 0, 0.3771, 0], ["P", "4c", 0.1994, 0.7128, 0.4083], ["O", "2b", 0, 0.7751, 0.5], ["O", "4c", 0.1251, 0.1981, 0.284], ["O", "4c", 0.1623, 0.5395, 0.2693], ["O", "4c", 0.2315, 0.8438, 0.1901]], "relaxed_in": "r²SCAN+U (U = 1.7 eV on Mn)", "starting_structure": "a calculated one from the Materials Project"}, "values": {"refractive_index_at_long_wavelengths": 1.76, "electronic_permittivity": 3.1, "refractive_index_at_589_nm": 1.8, "refractive_index_at_589_nm_by_polarisation": {"at 23° from a": 1.66, "along b": 1.87, "at 40° from c": 1.88}, "birefringence_at_long_wavelengths": 0.178, "birefringence_at_589_nm": 0.223, "abbe_number": 20, "onset_of_direct_absorption_at_1_per_μm_eV": 3.23, "onset_above_band_gap_eV": 0.27, "onset_of_direct_absorption_at_10_per_μm_eV": 4.17, "direct_absorption_at_589_nm_per_μm": 0, "efficiency_of_an_ideal_solar_cell_0.5_μm_thick_by_direct_absorption_percent": 2.5}, "ground_state": {"method": "r²SCAN+U", "program": "dft", "energy_above_hull_meV_per_atom": 0, "magnetic_order": "antiferromagnetic"}, "notes_on_the_results": {"notes": ["Every transition is moved up by 1.61 eV, which makes the least direct gap 3.18 eV, as in HSE06. The band gap in HSE06 is 2.96 eV, and without phonons nothing is absorbed between the two.", "The transition across r²SCAN+U's least direct gap is weak: its Kane energy 2|p|²/m is 0.02 eV, as a mean over polarisations. No transition at that point up to 3.0 eV higher has a mean Kane energy of 1 eV.", "Some polarisation reaches 1 per μm at 3.21 eV, and at 5.55 eV all of them do, a spread of 2.34 eV. The first polarisation lies nearly perpendicular to the ab plane and the last at 30° from a, 63° apart.", "Up to 10 eV, the mean ε₂, smoothed by 0.1 eV, has peaks of 0.90 at 3.7 eV, 1.1 at 4.4 eV, 1.4 at 6.7 eV and 1.6 at 7.7 eV.", "The mean indices, the absorption, its onsets and the efficiency are from n and k averaged over the three principal polarisations, whose permittivities are the eigenvalues of the complex tensor. The electronic permittivity is the mean of those eigenvalues in the static limit, and so needn't be the mean index squared.", "Sunlight (AM1.5G) offers 2.1 mA/cm² above the band gap of 2.96 eV, of which a film 500 nm thick on a mirror, with no reflection at its front, absorbs 1.0 by direct transitions. With only the radiative loss of a perfect absorber with that gap, a film's efficiency would be 2.5%. That is as uncertain as the absorption near the edge.", "The shift exceeds the gap that it corrects, so the strength of the absorption near the edge is uncertain. Where that absorption is strong, the index is uncertain too, even at long wavelengths. In a magnet one shift for all transitions is crude, and those within an ion's own shell, which colour many such crystals, are missing."]}, "run_times": {"this_property": ["HSE06 single point with band energies (22 atoms, 36 k-points, bands at 5 k-points, spin-polarised): 33 s on 16 vCPUs (AMD EPYC).", "r²SCAN+U single point with independent-particle optics (22 atoms, 192 k-points, 136 bands, k·p interpolation between the k-points, spin-polarised): 89 s on 16 vCPUs (Intel Xeon).", "r²SCAN+U single point with independent-particle optics (22 atoms, 192 k-points, 1 k-point for the optics, 40 empty bands, spin-polarised): 44 s on 16 vCPUs (Intel Xeon).", "Together these used 44 vCPU-minutes."]}}